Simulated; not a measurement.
{"formula": "Na3LuSi2O7", "space_group": "P6_3/m", "property": "relaxed structure and formation energy", "method": {"name": "r²SCAN", "program": "dft", "known_error": "On oxides and halides in our tests, it missed measured formation enthalpies by 0.07 eV per atom and volumes by 1% on average. Its competing phases and elements may have used any of our builds. Put on one zero, their energies agreed within 0.13 meV per atom in nine of ten, but about one magnetic run in fifty ended in another state."}, "notes": ["A learned potential took the relaxation's first steps, and DFT finished it. No distortion of lower symmetry was looked for, except any that an order of spins or orbitals brings, so the crystal may be unstable against one.", "The hull is built from a list of measured and predicted phases of these elements, in the same method. Most of those were relaxed by a learned potential and then loosely by DFT, which in a few left the potential's cell as it was.", "A label such as Na1 counts that element's sites, in the structure's order.", "The formation energy is relative to bcc Na, hcp Lu (ferromagnetic in r²SCAN, unlike the real metal; the moments lower that metal by about 25 meV per Lu atom), diamond Si and O₂ molecules.", "Our list of phases has no other structure of this formula, so none was compared.", "The gap in r²SCAN is typically 20 to 30% too narrow, by our tests."], "structure": {"cell": {"a": 9.35, "c": 13.639}, "sites": [["Na", "2b", 0, 0, 0], ["Na", "2c", "1/3", "2/3", 0.25], ["Na", "2d", "2/3", "1/3", 0.25], ["Na", "12i", 0.0155, 0.3316, 0.0883], ["Lu", "2a", 0, 0, 0.25], ["Lu", "4f", "1/3", "2/3", 0.0188], ["Si", "12i", 0.0185, 0.3465, 0.6403], ["O", "6h", 0.421, 0.3203, 0.25], ["O", "12i", 0.0474, 0.8501, 0.1404], ["O", "12i", 0.1268, 0.6117, 0.1199], ["O", "12i", 0.1715, 0.4417, 0.5642]], "relaxed_in": "r²SCAN", "before_relaxation": {"source": "a measured one from the Crystallography Open Database", "space_group": "P6_3/m", "cell": {"a": 9.385, "c": 13.716}, "sites": [["Na", "2b", 0, 0, 0], ["Na", "2c", "1/3", "2/3", 0.25], ["Na", "2d", "2/3", "1/3", 0.25], ["Na", "12i", 0.0139, 0.3308, 0.0921], ["Lu", "2a", 0, 0, 0.25], ["Lu", "4f", "1/3", "2/3", 0.0182], ["Si", "12i", 0.0181, 0.3468, 0.6412], ["O", "6h", 0.4218, 0.3222, 0.25], ["O", "12i", 0.0441, 0.8474, 0.1407], ["O", "12i", 0.1266, 0.6136, 0.1187], ["O", "12i", 0.171, 0.4427, 0.566]]}}, "values": {"formation_energy_eV_per_atom": -2.895, "energy_above_hull_meV_per_atom": 9, "cohesive_energy_eV_per_atom": 5.72, "band_gap_eV": 4.5, "gap_is_direct": false, "least_direct_gap_eV": 4.53, "density_g_per_cm3": 3.98, "volume_Å3_per_atom": 13.24, "magnetic_order": "none", "dimensions_of_bonding": 3, "is_polar": false, "nearest_neighbours_Å": {"Si–O": 1.61, "Lu–O": 2.19, "Na–O": 2.24}, "neighbours": {"Na1": "6 O at 2.54 Å", "Na2": "6 O at 2.48 Å [NaO₆ trigonal prism]", "Na3": "3 O at 2.24 Å [NaO₃ trigonal plane]", "Na4": "4 O at 2.29 to 2.45 Å [NaO₄, with angles of 81 to 120°; 1 more O at 3.05 Å]", "Lu1": "6 O at 2.24 Å [LuO₆ trigonal prism]", "Lu2": "6 O (3 at 2.19 and 3 at 2.21 Å) [LuO₆ octahedron, angles 85 to 96°]", "Si": "4 O at 1.61 to 1.67 Å [SiO₄ tetrahedron, angles 104 to 113°]", "O1": "2 Si at 1.67 Å (128° apart) and 1 Na at 2.24 Å", "O2, O3 and O4": "1 Si at 1.61 to 1.63 Å, 1 Lu at 2.19 to 2.24 Å and 2 Na at 2.29 to 2.54 Å"}, "shortest_distances_of_other_pairs_Å": {"Si–Si": 2.99, "Na–Si": 3.12, "Na–Lu": 3.15, "Na–Na": 3.26, "Lu–Si": 3.49}, "lowest_mixture_of_other_formulas": [{"formula": "NaLuSiO4", "space_group": "Pnma", "share_of_atoms": 0.538, "formation_energy_eV_per_atom": -3.202, "structure_is_by_analogy": true}, {"formula": "Na2SiO3", "space_group": "Cmc2_1", "share_of_atoms": 0.462, "formation_energy_eV_per_atom": -2.555, "structure_is_from": "the Materials Project"}], "energy_above_that_mixture_meV_per_atom": 9}, "measured": ["Measured at an unlisted temperature: a = 9.385 Å and c = 13.716 Å (Kristallografiya 33, 1128, 1988; COD 1541029). The relaxed volume is 1.3% smaller. In the measured cell, the relaxed fractional coordinates put every atom within 0.06 Å of its measured place.", "Measured: volume 13.41 Å³/atom (diffraction)."], "notes_on_the_results": {"notes": ["Through their 6 O, Na1 and Na2 each share faces with 2 Lu, and corners with 6 Na (Na–O–Na 85 to 103°) and 6 Si. Through its 3 O, Na3 shares corners with 6 Si. Through its 4 O, Na4 shares an edge with 1 Lu, and corners with 4 Na (Na–O–Na 85 to 108°), 2 Lu and 4 Si. Through its 6 O, Lu1 shares faces with 2 Na, and corners with 6 Na and 6 Si. Through its 6 O, Lu2 shares a face with 1 Na, edges with 3 Na, and corners with 3 Na and 6 Si. Through its 4 O, Si shares corners with 7 Na, 3 Lu and 1 Si (Si–O–Si 128°).", "The relaxed crystal is itself among the listed phases, one from the Materials Project, and the Materials Project or the COD lists a sample in its space group.", "No moments survive from a start with parallel spins.", "The band gap is indirect, from M to Γ. The least direct gap lies at Γ."]}, "run_times": {"relaxation_and_ground_state": ["The learned potential PET-MAD, first guess at the structure, which DFT may not use (78 atoms): 32 s on 4 vCPUs (AMD EPYC).", "r²SCAN single point, 2 runs (78 atoms): 38 s (48 k-points) and 75 s (18 k-points, spin-polarised) on 16 vCPUs (Intel Xeon).", "r²SCAN relaxation (78 atoms, 18 k-points, 5 steps): 37 s on 16 vCPUs (Intel Xeon).", "r²SCAN single point with band energies, 3 runs (78 atoms, 18 k-points): from 37 s (bands at 14 k-points) to 71 s (bands at 24 k-points) on 16 vCPUs (Intel Xeon), summing to 2.9 min.", "Together these used 88 vCPU-minutes."]}}